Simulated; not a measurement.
{"formula": "Ba3CrHf2O9", "space_group": "C2/m", "property": "band gap and magnetic moments under pressure", "method": {"name": "r²SCAN+U (U = 1 eV on Cr), from cells of slightly less and more volume with the shape and atoms relaxed, at 0 K", "program": "dft", "known_error": "In our tests of r²SCAN on nine mostly stiff crystals without moments, the gap's dE/d ln V was on average 1.0 eV from the measured one and its dE/dP 7 meV per GPa, though a soft crystal's error per GPa can be many times that, and those tests say nothing of a magnet's slopes."}, "notes": ["The slopes leave out spin–orbit coupling, which can change them.", "The remaining notes are on the crystal's structure and ground state.", "r²SCAN+U can choose the wrong magnetic order, or give one to a crystal that really has none.", "With a U, an order of the d orbitals can distort a crystal far more than it really does."], "caution": "Some of these results are doubtful; see the notes after them.", "values": {"gap_slope_with_pressure_meV_per_GPa": 1.2, "gap_slope_with_log_volume_eV": -0.2, "least_direct_gap_slope_with_log_volume_eV": -0.2, "log_moment_slope_with_log_volume": 0.64, "hydrostatic_bulk_modulus_GPa": 170}, "structure": {"cell": {"a": 10.05, "b": 5.754, "c": 7.084, "beta": 90.65}, "sites": [["Ba", "2a", 0, 0, 0], ["Ba", "4i", 0.3328, 0, 0.6629], ["Cr", "2c", 0, 0, 0.5], ["Hf", "4i", 0.3329, 0, 0.1738], ["O", "2b", 0, 0.5, 0], ["O", "4e", 0.25, 0.25, 0], ["O", "4i", 0.1649, 0, 0.3397], ["O", "8j", 0.0779, 0.2379, 0.6578]], "relaxed_in": "r²SCAN+U (U = 1 eV on Cr)", "starting_structure": "a calculated one from the Alexandria database"}, "ground_state": {"method": "r²SCAN+U", "program": "dft", "energy_above_hull_meV_per_atom": 40, "band_gap_eV": 0.63, "band_gap_with_spin_orbit_eV": 0.63, "magnetic_order": "antiferromagnetic"}, "notes_on_the_results": {"notes": ["With 2% less and more volume (steps of 0.02 in ln V), and the shape and atoms relaxed, in the same magnetic order, the pressure changes by +3.56 and −3.25 GPa, which is a bulk modulus of 170 GPa. Each 1% of volume changes a by 0.35%, b by 0.32% and c by 0.34%, and the angles too.", "The r²SCAN+U gap changes by +2 meV when squeezed and by −6 meV when stretched, so dE/d ln V is −0.20 eV and dE/dP is 1.2 meV per GPa. The two sides differ, so that slope is rough.", "The gap stays direct, so the least direct gap has nearly the same slope.", "The integral of the spin density's size, which is 0.16 μB per atom, changes by −1.21% when squeezed and by +1.33% when stretched, so d ln m/d ln V is 0.64.", "A slope of under 1 eV in the volume is within the method's error, so even its sign is unsure.", "The remaining notes are on the crystal's structure and ground state.", "The crystal's relaxation began in space group P-3m1 with 15 atoms in the primitive cell, and didn't keep that symmetry.", "In our tests on oxides of tetravalent or pentavalent Cr, so narrow a gap in r²SCAN with a U was typically a quarter of HSE06's. So it may be several times too narrow, though the only one that we could set against measurement was too wide."]}, "run_times": {"this_property": ["r²SCAN+U relaxation in a fixed cell, 7 runs (30 atoms, 108 k-points, spin-polarised): from 63 s (1 step) to 3.4 min (6 steps) on 16 vCPUs (AMD EPYC), summing to 17 min.", "r²SCAN+U single point with band energies, 3 runs (30 atoms, 108 k-points, bands at 49 k-points, spin-polarised): 54 to 68 s each on 16 vCPUs (AMD EPYC), summing to 3.0 min.", "Together these used 5.4 vCPU-hours."]}}